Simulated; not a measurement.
{"formula": "CaBiO3", "space_group": "P2_1/c", "property": "point defect", "of": {"defect": "Bi vacancy", "site": ["Bi", "2a", 0, 0, 0]}, "method": {"name": "r²SCAN supercell at one k-point, searched from several starting structures in PBEsol, corrected for its size, and set against HSE06's band edges", "program": "VASP 6.6.1, with our DFT code for the band edges and the permittivity, and pydefect 0.10.1 for the correction", "known_error": "This sort of defect wasn't checked systematically, but donors' levels deeper than 0.1 eV were 0.4 eV from measured ones on average, and anion vacancies' 0.6 eV; formation energies were 0.5 eV off for Schottky and Frenkel pairs, nearly all in halides, and a like calculation of neutral oxygen vacancies was 0.8 eV off."}, "notes": ["The remaining notes are on the crystal's structure and ground state.", "With spin–orbit coupling a gap in r²SCAN is usually too narrow, so it needn't be nearer the real one than the gap without."], "caution": "Some of these results are doubtful; see the notes after them.", "structure": {"cell": {"a": 5.744, "b": 6.015, "c": 10.08, "beta": 124.4}, "sites": [["Ca", "4e", 0.2279, 0.0565, 0.7443], ["Bi", "2a", 0, 0, 0], ["Bi", "2d", 0.5, 0, 0.5], ["O", "4e", 0.1396, 0.1805, 0.4396], ["O", "4e", 0.2457, 0.7087, 0.4212], ["O", "4e", 0.397, 0.0693, 0.265]], "relaxed_in": "r²SCAN", "starting_structure": "a calculated one from the Materials Project"}, "values": {"host_band_gap_eV": 1.58, "stable_charges": [3, -1], "further_charges_may_be_stable": true, "transition_levels": [{"charges": "+3/-1", "above_valence_band_eV": 0.64, "below_conduction_band_eV": 0.94}], "formation_energy_with_fermi_level_at_valence_band_top_eV": {"+3": -0.7, "+1": 0.66, "-1": 1.87}, "formation_energy_with_fermi_level_in_mid_gap_eV": 1.08, "growth_for_these_energies": {"chemical_potentials_from_elements_at_0_K_eV": {"Bi": -2.73}, "in_equilibrium_with": ["the phases into which the crystal would decompose, in its place", "solid Ca₄Bi₂O₉ (structure by analogy)", "solid CaBi₂O₄ from the Materials Project"]}}, "ground_state": {"method": "r²SCAN", "program": "our DFT code", "energy_above_hull_meV_per_atom": 20, "magnetic_order": "none"}, "notes_on_the_results": {"notes": ["The perfect crystal gains by a distortion that a defect or a carrier set off in another calculation, so it is probably unstable at 0 K, and these numbers are for the undistorted form.", "Charges from +3 to −1 were calculated, in a supercell of 80 atoms whose images lie 11.5 Å apart. There, at one mean-value k-point, away from Γ, VASP relaxed 16 defect structures with PBEsol, and then, with r²SCAN, the best at each charge that the defect held. A relaxation stops, often at its first step in the second functional, once it is predicted to gain under 4 meV more in the first or 8 meV in the second, and that gain is counted. One that runs out of steps may have up to 50 meV left. The size correction (after Kumagai and Oba) uses a static permittivity taken as 26 to over 200 by axis. In our DFT code's perturbation theory with r²SCAN a polar vibration is imaginary, at 44i cm⁻¹, so the crystal has no static permittivity of its own, and that vibration is taken as real and very soft. Of two sites it is on the one that is lowest at a charge of +1, by 0.44 eV in PBEsol. Its other charges were started only there, and on another site its levels may differ.", "Aligned by the mean electrostatic potential, HSE06's valence-band top lies 0.39 eV below r²SCAN's, and its conduction-band bottom 0.18 eV above r²SCAN's, whose gap is 1.01 eV with the supercell's settings. These values leave out spin–orbit coupling, which narrows the ground state's gap by 0.10 eV. Unless it is said below, a deep level stays put while those edges move, so its depth changes by that edge's shift.", "The level (+3/−1) is where those two charges cross, but the charge +2 may be stable between them, since its electron might trap itself in so polar a crystal, and no distortion that would trap it was calculated. Whatever that state's energy, the charges +3 and +1 cross 0.68 eV above the valence-band top and 0.90 eV below the conduction-band bottom. The charge of +3 may not be stable at all, since the state at a charge of 0 may lie lower. The charge of −1 may not be stable at all, since the state at a charge of +2 may lie lower.", "At a charge of +3, its 6 nearest O (at first 2.29 to 2.37 Å away) move about 0.05 Å outwards. At a charge of −1, its 6 nearest O (at first 2.29 to 2.37 Å away) move about 0.1 Å outwards.", "By these energies the crystal can't form from O₂ at 1000 K and 1 bar (−1.10 eV for O), so, of the growths that its competing phases allow, the one that needs the least of that gas is taken, whether or not it is the best. These energies put the crystal 19 meV per atom above its competing phases of other formulas, which is within the functional's error, so it is taken as level with them, which narrows the chemical potentials' range or fixes them.", "At a charge of −1 at least one starting structure didn't settle, or rearranged the whole cell, and is left out. Not every starting structure settled in the search for a distortion that traps a hole at a charge of −1, so a lower state at a charge of 0 may have been missed.", "These further numbers aren't settled. A state at a charge of 0 isn't counted, since a carrier might trap itself more deeply. If it is counted, then by r²SCAN's own states, at +3, +1, 0 and −1, the metastable (0/−1) lies 0.08 eV above the valence-band top, and (+3/−1) lies 0.64 eV above the valence-band top. A carrier in a wide orbital is counted from its band edge there, and moves with it from r²SCAN to HSE06. The energy of so spread a hole depends on the cell. At its one k-point, the perfect crystal's highest filled level lies 0.05 eV below the valence-band top. With a calculated band mass of 0.6 free-electron masses, a hydrogen-like model would bind the electron at a charge of +2 by roughly 0.019 eV.", "With the Fermi level less than 0.23 eV above the valence-band top its energy is below zero, so it would form until it had pushed the Fermi level back.", "The remaining notes are on the crystal's structure and ground state.", "The crystal lies 20 meV per atom above another structure of this formula, one from OQMD in space group R3.", "At its size, the gap in r²SCAN is typically 20 to 40% too narrow, by our tests, and can be under half the real one."]}, "run_times": {"this_property": ["Our DFT code, r²SCAN single point (20 atoms, 36 k-points): 12 s on 4 vCPUs (AMD EPYC).", "Our DFT code, HSE06 single point with band energies (20 atoms, 60 k-points, bands at 7 k-points): 5.2 min on 16 vCPUs (AMD EPYC).", "Our DFT code, r²SCAN single point with band energies (20 atoms, 64 k-points, bands at 4 k-points): 20 s on 4 vCPUs (AMD EPYC).", "Our DFT code, r²SCAN DFPT Γ-point phonons, permittivity and Born charges with their ground state (20 atoms, 60 k-points, further k-points of its own for the field's response): 1.8 min on 16 vCPUs (AMD EPYC).", "pydefect, finite-size charge corrections, 16 runs: 2 to 4 s each on 4 vCPUs, summing to 55 s.", "Its runs, timed or not, include those on the perfect crystal, and any on an element, but not those behind its hull of competing phases."]}}